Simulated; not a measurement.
{"formula": "Cu9S8", "space_group": "Fm-3m", "property": "relaxed structure and formation energy", "method": {"name": "r²SCAN", "program": "dft", "known_error": "On compounds other than oxides and halides in our tests, it missed measured formation enthalpies by 0.06 eV per atom and volumes by 1.6% on average. Its competing phases and elements may have used any of our builds. Put on one zero, their energies agreed within 0.13 meV per atom in nine of ten, but about one magnetic run in fifty ended in another state."}, "notes": ["A learned potential took the relaxation's first steps, and DFT finished it. No distortion of lower symmetry was looked for, except any that an order of spins or orbitals brings, so the crystal may be unstable against one.", "The hull is built from a list of measured and predicted phases of these elements, in the same method. Most of those were relaxed by a learned potential and then loosely by DFT, which in a few left the potential's cell as it was.", "In our tests the cohesive energies of 22 transition metals missed by 0.4 eV per atom on average, and a compound carries its elements' errors in proportion.", "The states at the Fermi level are averaged over about 0.1 eV.", "A label such as Cu1 counts that element's sites, in the structure's order.", "The formation energy is relative to fcc Cu and orthorhombic S₈."], "values": {"formation_energy_eV_per_atom": -0.224, "energy_above_hull_meV_per_atom": 61, "cohesive_energy_eV_per_atom": 3.68, "band_gap_eV": 0.0, "states_at_fermi_level_per_eV_per_atom": 0.97, "unenhanced_sommerfeld_coefficient_mJ_per_K2_per_mol_of_atoms": 2.29, "density_g_per_cm3": 4.89, "volume_Å3_per_atom": 16.54, "magnetic_order": "none", "dimensions_of_bonding": 3, "is_polar": false, "nearest_neighbours_Å": {"Cu–S": 2.18}, "neighbours": {"Cu1": "6 S at 2.54 Å [CuS₆ octahedron]", "Cu2": "4 S (1 at 2.18 and 3 at 2.31 Å) and 3 Cu at 2.68 Å [CuS₄ tetrahedron]", "S1": "4 Cu at 2.18 Å", "S2": "5 Cu (4 at 2.31 and 1 at 2.54 Å)"}, "lowest_mixture_of_other_formulas": [{"formula": "CuS", "space_group": "R-3m", "share_of_atoms": 0.706, "formation_energy_eV_per_atom": -0.293, "structure_is_from": "our own calculations"}, {"formula": "Cu3S2", "space_group": "P-42_1m", "share_of_atoms": 0.294, "formation_energy_eV_per_atom": -0.267, "structure_is_by_analogy": true}], "energy_above_that_mixture_meV_per_atom": 61}, "measured": ["Measured on Cu9S8 (yarrowite, P-3m1): density 4.89 g/cm³ (from X-ray cell).", "Measured on Cu9S8 (yarrowite, P-3m1): density 4.89 g/cm³ (calculated from X-ray cell)."], "structure": {"cell": {"a": 10.4}, "sites": [["Cu", "4a", 0, 0, 0], ["Cu", "32f", 0.3711, 0.3711, 0.3711], ["S", "8c", 0.25, 0.25, 0.25], ["S", "24e", 0.2441, 0, 0]], "relaxed_in": "r²SCAN", "before_relaxation": {"source": "a calculated one from the Open Quantum Materials Database", "space_group": "Fm-3m", "cell": {"a": 10.406}, "sites": [["Cu", "4a", 0, 0, 0], ["Cu", "32f", 0.3715, 0.3715, 0.3715], ["S", "8c", 0.25, 0.25, 0.25], ["S", "24e", 0.2422, 0, 0]]}}, "notes_on_the_results": {"notes": ["Through its 6 S, Cu1 shares corners with 24 Cu (Cu–S–Cu 125°). Through its 4 S, Cu2 shares edges with 3 Cu, and corners with 9 Cu (Cu–S–Cu 109 to 125°).", "Another structure of this formula, one built by analogy with a form of Cu₉Se₈, in space group R3m, lies 47 meV per atom below the crystal. That structure has a formation energy of −0.272 eV per atom and 16.8 Å³ per atom, and is listed with 17 atoms in its primitive cell. On its own mesh of k-points, that structure's gap is zero in r²SCAN.", "The CuS in the mixture lies 8 meV per atom below a measured form, which is in space group P6_3/mmc (COD 9009723).", "No lower state came from starting with parallel or opposed spins."]}, "run_times": {"relaxation_and_ground_state": ["The learned potential PET-MAD, first guess at the structure, which DFT may not use (17 atoms): 12 s on 4 vCPUs (Intel Xeon).", "r²SCAN single point, 9 runs (17 atoms): from 7 s (5×5×5 k-mesh, light settings) to 28 s (5×5×5 k-mesh, spin-polarised, light settings) on 4 vCPUs, summing to 2.1 min.", "r²SCAN single point, 3 runs (spin-polarised, light settings): from 13 s (17 atoms, 5×5×5 k-mesh) to 1.8 min (34 atoms, 64 k-points) on 16 vCPUs, summing to 2.5 min.", "r²SCAN relaxation (17 atoms, 5×5×5 k-mesh, 5 steps): 8 s on 16 vCPUs (Intel Xeon).", "r²SCAN single point with band energies (17 atoms, 6×6×6 k-mesh, bands at 47 k-points): 15 s on 16 vCPUs (Intel Xeon).", "Together these used 55 vCPU-minutes."]}}